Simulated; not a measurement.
{"formula": "AgCuSO4", "space_group": "I-4", "property": "large polarons", "method": {"name": "r²SCAN, by Fröhlich's model and Feynman's solution of it, from the band masses, the Born charges and the vibrations at Γ", "program": "dft", "known_error": "In our tests on six simple semiconductors and halides, the electrons' coupling lay within 20% of the value that follows from measurements in five (listed by Devreese, arXiv:cond-mat/0004497) and was half of it in CuCl (whose measured phonon we took from memory), and holes, edges of d or f bands and compounds of Pb, Bi or Po weren't tested."}, "notes": ["The remaining notes are on the crystal's structure and ground state.", "r²SCAN binds monovalent Cu in oxides too weakly against divalent Cu and the metal, by about 0.1 eV for each Cu atom in our test against measurement. So it makes Cu₂O unstable against CuO and Cu, though the real one is stable.", "r²SCAN puts Cu's and Ag's filled d levels too high, so such a compound's gap is typically 0.8 to 1.5 eV too narrow, and can close."], "caution": "Some of these results are doubtful; see the notes after them.", "values": {"electron_frohlich_coupling": null, "electron_polaron_binding_meV": null, "electron_polaron_mass_m_e": null, "hole_frohlich_coupling": null, "hole_polaron_binding_meV": null, "hole_polaron_mass_m_e": null, "mean_longitudinal_polar_phonon_meV": null}, "structure": {"cell": {"a": 5.738, "c": 5.666}, "sites": [["Ag", "2a", 0, 0, 0], ["Cu", "2b", 0, 0, 0.5], ["S", "2c", 0, 0.5, 0.25], ["O", "8g", 0.1252, 0.3265, 0.3989]], "relaxed_in": "r²SCAN", "starting_structure": "a calculated one from the Alexandria database"}, "ground_state": {"method": "r²SCAN", "program": "dft", "energy_above_hull_meV_per_atom": 104, "magnetic_order": "none"}, "notes_on_the_results": {"notes": ["A vibration at Γ is imaginary, at 30i cm⁻¹, so the crystal would distort. That vibration's kinetic energy is 55% Cu, 33% O and 12% S. The model can't be solved with that vibration. ε∞, which doesn't depend on the vibrations, is 3.54."]}, "run_times": {"this_property": ["r²SCAN DFPT Γ-point phonons, permittivity and Born charges with their ground state (7 atoms, 256 k-points, further k-points of its own for the field's response): 49 s on 16 vCPUs (Intel Xeon).", "r²SCAN single point with band energies, 2 runs (7 atoms, 256 k-points, bands at 49 k-points): 11 to 13 s each on 4 vCPUs (Intel Xeon).", "Together these used 15 vCPU-minutes."]}}